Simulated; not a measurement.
{"formula": "Sr2Ag3ZnIn4", "space_group": "P-4m2", "property": "orbital make-up of the electronic states", "method": {"name": "r²SCAN, with Löwdin's projections of the states", "program": "our DFT code", "known_error": "In our tests on 61 crystals, our DFT code and VASP agreed within 0.05 eV on a centre and 1 point on a share nine times in ten, but another choice of orbitals often changes a share by 10 to 60% of itself, and typically moves a centre by 0.1 eV, or by 0.3 for an early metal's d and 0.7 for a metal's p."}, "notes": ["Our DFT code projects the states on free atoms' orbitals, made orthogonal by Löwdin's method, and our own script averages over energy, so counts and shares are approximate.", "A shell's centre is the mean energy of the middle 80% of its filled states, over all its element's atoms, and its marks are the means around their 10% and 90% points. Its count includes its share of the bonds, so a formally empty shell has one too.", "In our tests against measurement (in arXiv:1505.05245 and arXiv:2007.11150), r²SCAN put the d states of Zn and Cd 1.6 to 3.2 eV too high.", "Energies are from the Fermi level, and states are counted down to −12 eV, or −17 for Zn 3d, In 5s and In 5p. A shell may have gaps between its marks, so its centre is a mean and needn't be a level. Weight in a distant band can pull a mark far out, and the centre too.", "Densities of states are of both spins, and are converged to about 5%, except beside narrow peaks and in dips. Those at the Fermi level are averaged over about 0.1 eV, so beside a steep edge they take in its tail.", "The rest of the states lies in shells that aren't named, such as most elements' outer s, or in no orbital, as between the atoms. Most metals' empty p shells aren't projected on, so their neighbours' counts and shares take in part of that weight.", "The empty d shell of Sr is projected on for the shares, and not for the counts.", "The d shell of Sr is wide enough to take in part of the neighbours' states, so its weight at the Fermi level can be too high.", "These states are calculated without spin–orbit coupling, which would split In 5p."], "values": {"filled_shells": {"Ag 4d": {"electrons_per_atom": 9.8, "centre_eV": -5.14, "lower_mark_eV": -5.7, "upper_mark_eV": -4.5}, "Zn 3d": {"electrons_per_atom": 10.0, "centre_eV": -7.42, "lower_mark_eV": -7.6, "upper_mark_eV": -7.1}, "In 5s": {"electrons_per_atom": 1.5, "centre_eV": -5.51, "lower_mark_eV": -7.9, "upper_mark_eV": -1.6}, "In 5p": {"electrons_per_atom": 2.7, "centre_eV": -2.22, "lower_mark_eV": -5.9, "upper_mark_eV": -0.3}}, "states_at_the_fermi_level_per_eV_per_atom": 0.45, "mean_states_per_eV_per_atom_in_ranges_from_the_fermi_level": {"−1.5 to 0 eV": 0.45, "−0.3 to 0 eV": 0.47, "0 to 0.3 eV": 0.44, "0 to 1.5 eV": 0.37}, "shares_at_the_fermi_level_percent": {"In 5p": 56, "Sr 4d": 25, "In 5s": 5, "Ag 4d": 4, "the rest": 10}, "states_at_the_fermi_level_per_eV_per_atom_of_its_element": {"Sr 4d": 0.55, "Ag 4d": 0.058, "Zn 3d": 0.011, "In 5s": 0.053, "In 5p": 0.63}}, "structure": {"cell": {"a": 4.661, "c": 11.557}, "sites": [["Sr", "2g", 0, 0.5, 0.2434], ["Ag", "1a", 0, 0, 0], ["Ag", "2g", 0, 0.5, 0.6385], ["Zn", "1b", 0.5, 0.5, 0], ["In", "1c", 0.5, 0.5, 0.5], ["In", "1d", 0, 0, 0.5], ["In", "2g", 0, 0.5, 0.8746]], "relaxed_in": "r²SCAN", "starting_structure": "a calculated one from the Alexandria database"}, "ground_state": {"method": "r²SCAN", "program": "our DFT code", "energy_above_hull_meV_per_atom": 47, "magnetic_order": "none"}, "notes_on_the_results": {"notes": ["Within 1.5 eV of the Fermi level the density of states, per eV and atom and averaged over about 0.1 eV, is highest (0.56) at −0.50 eV. Within 1.5 eV of the Fermi level it is lowest (0.31) at +1.00 eV."]}, "run_times": {"this_property": ["Our DFT code, r²SCAN single point with density of states, 2 runs (10 atoms, 192 k-points, 1,176-point k-mesh for the density of states): 35 to 45 s each on 16 vCPUs (AMD EPYC).", "Of these, the runs added for the analysis of the shells (methods run: r²SCAN) used 9.3 vCPU-minutes.", "Of these, the runs added for the analysis of the Fermi level (methods run: r²SCAN) used 12 vCPU-minutes.", "A calculation may also rest on runs that weren't added for it."]}}